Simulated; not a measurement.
{"formula": "Sc2Zr2Ag", "space_group": "I4/mmm", "property": "electric field gradients and quadrupole couplings", "method": {"name": "r²SCAN", "program": "dft", "known_error": "In our tests on 74 crystals, 83 quadrupole couplings of various elements lay typically 10% from the measured ones, and within 25% four times in five, though small ones can be far off."}, "notes": ["The gradients are for atoms at rest. Vzz is the tensor's principal value of largest size. A coupling is the size of eQVzz/h, for the isotope's tabulated quadrupole moment Q (Stone, IAEA, INDC(NDS)-0833, 2021)."], "caution": "Some of these results are doubtful; see the notes after them.", "values": {"sites": {"Sc": {"Vzz_1e21_V_per_m2": -0.57, "asymmetry": 0.0, "Vzz_axis": "along c", "isotope": "45Sc", "quadrupole_coupling_size_MHz": 3.01, "highest_NQR_line_MHz": 0.644}, "Zr": {"Vzz_1e21_V_per_m2": 0.21, "asymmetry": 0.0, "isotope": "91Zr", "quadrupole_coupling_size_MHz": 0.893, "highest_NQR_line_MHz": 0.268}, "Ag": {"Vzz_1e21_V_per_m2": -3.74, "asymmetry": 0.0}}}, "structure": {"cell": {"a": 3.216, "c": 21.378}, "sites": [["Sc", "4e", 0, 0, 0.4094], ["Zr", "4e", 0, 0, 0.1968], ["Ag", "2a", 0, 0, 0]], "relaxed_in": "r²SCAN", "starting_structure": "a calculated one from the Alexandria database"}, "ground_state": {"method": "r²SCAN", "program": "dft", "energy_above_hull_meV_per_atom": 48, "magnetic_order": "none", "kind_of_order_is_decided_in_this_method": false}, "notes_on_the_results": {"notes": ["At Zr and Ag, a coarser mesh of k-points may change the gradient by up to a quarter, or by 0.04 × 10²¹ V/m² where it is small.", "The remaining notes are on the crystal's structure and ground state.", "The magnetic order is undecided, since the lowest states are too close to rank with confidence."]}, "run_times": {"this_property": ["r²SCAN single point with electric field gradients, 2 runs (5 atoms): 13 s (1,600 k-points) and 26 s (3,888 k-points) on 4 vCPUs (AMD EPYC)."]}}